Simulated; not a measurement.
{"formula": "Pd12In3Bi", "space_group": "P4/mmm", "property": "plasma frequency and Fermi velocity", "method": {"name": "r²SCAN", "program": "The DFT code and BoltzTraP2 26.3.1", "known_error": "In our tests on 28 metals, its plasma frequencies missed the measured ones by 13% in the median and were mostly too high, most of all in the magnets Fe and FeSn, at 1.7 and 2.6 times the measured."}, "notes": ["BoltzTraP2 interpolated the bands from 3570 irreducible k-points. The sums over the Fermi surface are at 300 K, without spin–orbit coupling. The plasma frequency is Drude's, unscreened. All electrons are taken to have one mean free path λ, which isn't calculated. Correlations that make electrons heavier are left out."], "values": {"plasma_frequency_eV": 3.52, "rms_fermi_velocity_1e5_m_per_s": 3.42, "resistivity_times_mean_free_path_1e-16_ohm_m2": 16.7, "lowest_plasma_frequency_eV": 2.97, "highest_plasma_frequency_eV": 3.76, "resistivity_times_mean_free_path_along_best_axis_1e-16_ohm_m2": 15.4, "resistivity_times_mean_free_path_along_worst_axis_1e-16_ohm_m2": 20.2}, "structure": {"cell": {"a": 4.016, "c": 16.151}, "sites": [["Pd", "1a", 0, 0, 0], ["Pd", "1b", 0, 0, 0.5], ["Pd", "2g", 0, 0, 0.2483], ["Pd", "4i", 0, 0.5, 0.1233], ["Pd", "4i", 0, 0.5, 0.3704], ["In", "1c", 0.5, 0.5, 0], ["In", "2h", 0.5, 0.5, 0.2449], ["Bi", "1d", 0.5, 0.5, 0.5]], "relaxed_in": "r²SCAN", "starting_structure": "a calculated one from the Alexandria database"}, "ground_state": {"method": "r²SCAN", "program": "dft", "energy_above_hull_meV_per_atom": 19, "magnetic_order": "none"}, "notes_on_the_results": {"notes": ["The plasma frequency is 3.76 eV in the ab plane and 2.97 along c, with a root mean square of 3.52. On their own k-mesh, these sums have 0.66 states per eV and atom at the Fermi level.", "The resistivity times λ is 15.4 × 10⁻¹⁶ Ω m² in the ab plane and 20.2 along c, with a harmonic mean of 16.7."]}, "run_times": {"this_property": ["r²SCAN single point with band energies, 18 runs (16 atoms, 196 k-points): from 12 s (bands at 40 k-points) to 48 s (bands at 320 k-points) on 16 vCPUs (AMD EPYC), summing to 10 min.", "BoltzTraP2, band interpolation and Boltzmann transport, 5 runs (16 atoms): from 4 s (14 bands, 207 irreducible k-points) to 15 s (14 bands, 1,309 irreducible k-points) on 4 vCPUs (Intel Xeon), summing to 36 s.", "BoltzTraP2, band interpolation and Boltzmann transport (16 atoms, 13 bands, 3,570 irreducible k-points): 1.7 min on 32 vCPUs (AMD EPYC).", "Together these used 3.7 vCPU-hours."]}}